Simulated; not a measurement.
{"material": "AuZn on diamond(001)", "family": "contacts to diamond", "design": {"semiconductor": "diamond", "face": "(001)", "contact": "AuZn", "termination": null}, "name": "AuZn on diamond(001)", "semiconductor": "diamond", "semiconductor_face": "(001)", "contact": "AuZn", "contact_structure": "relaxed from COD 1510322", "contact_space_group": "Pm-3m", "spin": "none, so any magnetic order is left out", "terminating_element": null, "segregated_element": null, "method": "Periodic cells of alternating semiconductor and contact, each with two interfaces and its own orientation of the contact, which takes the strain. The learned potential PET-MAD chose each cell's endings and arrangement. Our DFT code then relaxed all but the semiconductor's middle in r²SCAN (PAW, 480 eV). A barrier joins r²SCAN's Fermi level to the bulk's HSE06 band edges through the electrostatic potential in that middle, with spin–orbit coupling in the valence edge. It and the interface energy are means of the cell's two interfaces. The interface energy is against the bulk semiconductor and the strained contact, whose strain energy is the learned potential's, at the chemical potentials given, which are in the middle of any range that is left free, and against the pure element for any added atoms. That with no reservoir has each cell at the potentials that favour it least, of those that the two crystals allow. A relaxation has settled once its forces are under 0.12 eV/Å and the next step promises under 0.03 eV, or once they are under 0.35 eV/Å and two steps have gained under 0.03 eV.", "check_against_measurements": {"summary": "This method failed its comparison with measurements on such contacts. Against published hole barriers of 38 contacts on bare or terminated diamond, it was 0.62 eV off (root mean square), and 0.31 eV too high on average. The difference between two contacts or terminations was 0.66 eV off, which ties with the 0.67 eV of predicting none. Compounds and interface energies are unchecked. That comparison came before terminated faces were made to keep their order, and a rerun of most of those cases was no better. The calculated gap is 5.30 eV, against a measured 5.47 (as quoted by Baumann and Nemanich, Journal of Applied Physics 83, 2072, 1998). So these values are this method's, and aren't known to be a real contact's.", "properties": {}}, "notes": ["with one cell, the barrier is that of the arrangement found, and another search could give a different one", "every interface is clean and at 0 K; the search lets the outer 3 to 4 Å of each crystal mix, which for a reactive metal can take up most or all of the contact, as that may be only 11 Å thick", "the search is short and can miss the lowest arrangement, and the barriers have no image lowering or band bending", "the k-mesh is shifted to leave out the zone's centre, so states at a band's very edge aren't sampled; a negative barrier means that the Fermi level lies in the band, and its size is rough", "VASP supplied the band edges' small steps from the k-mesh to the true extrema, and the spin–orbit shift"], "caution": "Some of these results are doubtful; see the notes after them.", "electron_barrier_eV": 4.72, "hole_barrier_eV": 0.58, "hse06_band_gap_eV": 5.3, "interface_energy_J_per_m2": 4.26, "interface_energy_with_no_reservoir_J_per_m2": 4.37, "values_are": "means over the cells", "cells_without_a_result": 0, "barrier_standard_error_eV": 0.14, "barrier_standard_error_is": "from the 0.14 eV by which such a contact's cells usually scatter", "chemical_potentials_against_the_elements_eV": {"C": 0.0, "Au": -0.22, "Zn": -0.22}, "cells": [{"contact_face": "(100)", "contact_strains_percent": [1.1, 1.1], "area_angstrom2": 50.7, "formula": "C176Au22Zn25", "electron_barrier_eV": 4.72, "hole_barrier_eV": 0.58, "interface_energy_J_per_m2": 4.26, "k_mesh": [4, 4, 1], "largest_force_eV_per_angstrom": 0.104, "relaxation_settled": true, "thickest_mixed_layer_angstrom": 0.0, "contact_atoms": 47, "contact_atoms_over_3.6_angstrom_from_the_semiconductors": 35, "structure_from_the_learned_potential": {"lattice_angstrom": [[5.035, 5.035, 0.0], [-5.035, 5.035, 0.0], [0.548, -3.547, 35.162]], "species": ["Zn", "Zn", "Zn", "Zn", "Zn", "Au", "Au", "Au", "Au", "Au", "Zn", "Zn", "Zn", "Zn", "Au", "Zn", "C", "C", "C", "C", "C", "C", "C", "C", "C", "C", "C", "C", "C", "C", "C", "C", "C", "C", "C", "C", "C", "C", "C", "C", "C", "C", "C", "C", "C", "C", "C", "C", "C", "C", "C", "C", "C", "C", "C", "C", "C", "C", "C", "C", "C", "C", "C", "C", "C", "C", "C", "C", "C", "C", "C", "C", "C", "C", "C", "C", "C", "C", "C", "C", "C", "C", "C", "C", "C", "C", "C", "C", "C", "C", "C", "C", "C", "C", "C", "C", "C", "C", "C", "C", "C", "C", "C", "C", "C", "C", "C", "C", "C", "C", "C", "C", "C", "C", "C", "C", "C", "C", "C", "C", "C", "C", "C", "C", "C", "C", "C", "C", "C", "C", "C", "C", "C", "C", "C", "C", "C", "C", "C", "C", "C", "C", "C", "C", "C", "C", "C", "C", "C", "C", "C", "C", "C", "C", "C", "C", "C", "C", "C", "C", "C", "C", "C", "C", "C", "C", "C", "C", "C", "C", "C", "C", "C", "C", "C", "C", "C", "C", "C", "C", "C", "C", "C", "C", "C", "C", "C", "C", "C", "C", "C", "C", "Zn", "Au", "Zn", "Zn", "Zn", "Zn", "Au", "Au", "Au", "Au", "Au", "Zn", "Zn", "Zn", "Zn", "Zn", "Au", "Au", "Au", "Au", "Au", "Zn", "Zn", "Zn", "Zn", "Zn", "Au", "Au", "Au", "Au", "Au"], "cartesian_positions_angstrom": [[0.746, 4.225, -14.177], [-1.295, 8.238, -14.075], [-2.338, 5.082, -14.094], [-0.298, 1.082, -14.027], [1.691, 7.2, -13.947], [2.65, 5.128, -12.57], [-1.055, 3.258, -12.606], [0.728, 9.183, -12.481], [1.73, 2.028, -12.578], [-0.503, 6.232, -12.534], [-0.796, 1.332, -10.859], [0.955, 3.775, -10.856], [-1.218, 8.605, -10.82], [1.353, 6.43, -10.745], [-2.55, 3.721, -10.386], [-2.448, 6.3, -10.249], [-0.754, 8.796, -8.872], [0.758, 6.304, -8.858], [0.736, 3.781, -8.866], [-0.73, 1.252, -8.857], [-0.858, 6.293, -8.814], [0.859, 1.254, -8.808], [-0.874, 3.776, -8.799], [0.871, 8.805, -8.802], [3.9, 5.029, -8.081], [1.135, 5.041, -8.069], [1.16, 2.528, -8.046], [-1.163, 2.502, -8.033], [1.162, 7.542, -8.019], [-1.153, 7.556, -8.027], [-3.846, 5.033, -8.003], [-1.183, 5.036, -8.0], [2.522, 5.029, -7.256], [2.517, 2.538, -7.223], [2.517, 7.526, -7.212], [-2.513, 5.037, -7.186], [0.004, -0.006, -7.03], [-0.002, 5.037, -7.025], [0.003, 2.522, -7.027], [0.002, 7.556, -7.019], [2.519, 3.782, -6.302], [2.518, 6.282, -6.299], [-2.515, 3.767, -6.286], [-2.52, 6.302, -6.284], [0.0, 8.812, -6.177], [-0.0, 1.256, -6.186], [0.004, 3.778, -6.178], [0.0, 6.296, -6.178], [3.764, 3.78, -5.344], [-3.765, 6.297, -5.343], [3.763, 6.293, -5.347], [1.277, 3.78, -5.344], [-3.758, 3.774, -5.338], [-1.275, 3.772, -5.341], [-1.275, 6.294, -5.339], [1.273, 6.286, -5.34], [-1.276, 7.553, -4.455], [-3.759, 5.036, -4.453], [-1.275, 5.033, -4.452], [3.762, 5.036, -4.457], [1.272, 2.519, -4.457], [1.277, 7.55, -4.451], [1.274, 5.031, -4.451], [-1.274, 2.516, -4.452], [0.0, 0.0, -3.561], [0.0, 2.518, -3.561], [-2.518, 2.518, -3.561], [-2.518, 5.036, -3.561], [2.518, 2.518, -3.561], [2.518, 5.036, -3.561], [0.0, 5.036, -3.561], [0.0, 7.553, -3.561], [0.0, 1.259, -2.67], [0.0, 3.777, -2.67], [-2.518, 3.777, -2.67], [-2.518, 6.294, -2.67], [2.518, 3.777, -2.67], [2.518, 6.294, -2.67], [0.0, 6.294, -2.67], [0.0, 8.812, -2.67], [-3.777, 3.777, -1.78], [1.259, 1.259, -1.78], [-1.259, 1.259, -1.78], [-1.259, 3.777, -1.78], [-1.259, 6.294, -1.78], [3.777, 3.777, -1.78], [1.259, 3.777, -1.78], [1.259, 6.294, -1.78], [-3.777, 5.036, -0.89], [1.259, 2.518, -0.89], [-1.259, 2.518, -0.89], [-1.259, 5.036, -0.89], [-1.259, 7.553, -0.89], [3.777, 5.036, -0.89], [1.259, 5.036, -0.89], [1.259, 7.553, -0.89], [-2.518, 2.518, 0.0], [-2.518, 5.036, 0.0], [0.0, 0.0, 0.0], [0.0, 2.518, 0.0], [0.0, 5.036, 0.0], [0.0, 7.553, 0.0], [2.518, 2.518, 0.0], [2.518, 5.036, 0.0], [-2.518, 3.777, 0.89], [-2.518, 6.294, 0.89], [0.0, 1.259, 0.89], [0.0, 3.777, 0.89], [0.0, 6.294, 0.89], [0.0, 8.812, 0.89], [2.518, 3.777, 0.89], [2.518, 6.294, 0.89], [-1.259, 1.259, 1.78], [-1.259, 3.777, 1.78], [-3.777, 3.777, 1.78], [1.259, 1.259, 1.78], [1.259, 3.777, 1.78], [1.259, 6.294, 1.78], [-1.259, 6.294, 1.78], [3.777, 3.777, 1.78], [-1.259, 2.518, 2.67], [-1.259, 5.036, 2.67], [-3.777, 5.036, 2.67], [1.259, 2.518, 2.67], [1.259, 5.036, 2.67], [1.259, 7.553, 2.67], [-1.259, 7.553, 2.67], [3.777, 5.036, 2.67], [0.0, 0.0, 3.561], [0.0, 2.518, 3.561], [-2.518, 2.518, 3.561], [-2.518, 5.036, 3.561], [2.518, 2.518, 3.561], [2.518, 5.036, 3.561], [0.0, 5.036, 3.561], [0.0, 7.553, 3.561], [2.516, 3.776, 4.444], [2.517, 6.297, 4.446], [-2.521, 6.294, 4.444], [-2.519, 3.775, 4.44], [-0.001, 1.259, 4.455], [-0.005, 6.296, 4.455], [-0.002, 3.776, 4.456], [0.002, 8.811, 4.455], [3.762, 6.292, 5.337], [-3.763, 6.291, 5.339], [-1.278, 3.776, 5.335], [1.272, 3.777, 5.335], [3.762, 3.775, 5.334], [-1.277, 6.291, 5.338], [-3.759, 3.775, 5.335], [1.27, 6.294, 5.336], [3.756, 5.035, 6.223], [-1.274, 7.549, 6.225], [-3.769, 5.028, 6.228], [1.276, 2.514, 6.224], [-1.272, 5.03, 6.228], [1.276, 5.036, 6.224], [1.273, 7.557, 6.229], [-1.275, 2.521, 6.226], [-0.001, 7.552, 7.064], [-0.001, 2.518, 7.058], [0.001, 5.033, 7.057], [-0.006, -0.003, 7.057], [2.515, 5.039, 7.169], [-2.516, 7.535, 7.173], [-2.519, 2.54, 7.183], [-2.52, 5.024, 7.175], [0.005, 3.778, 7.906], [-0.007, 1.254, 7.896], [0.0, 6.288, 7.907], [-0.008, 8.817, 7.91], [2.517, 3.769, 8.071], [2.515, 6.322, 8.089], [-2.522, 6.26, 8.11], [-2.517, 3.789, 8.146], [1.186, 3.771, 8.878], [-1.192, 8.81, 8.886], [-1.17, 1.266, 8.89], [1.145, 1.25, 8.904], [1.166, 6.302, 8.91], [-1.162, 6.278, 8.923], [-1.131, 3.769, 8.95], [1.132, 8.811, 8.964], [0.87, 5.029, 9.674], [4.154, 5.038, 9.678], [0.856, 2.516, 9.692], [-0.854, 7.551, 9.684], [-0.762, 2.498, 9.732], [0.734, 7.546, 9.734], [-0.741, 5.027, 9.75], [-4.292, 5.048, 9.752], [2.442, 2.509, 11.119], [2.534, 5.084, 11.26], [-1.396, 2.387, 11.61], [-3.808, 5.244, 11.7], [-0.967, 5.022, 11.741], [0.711, 7.5, 11.742], [4.292, 4.635, 13.342], [0.429, 2.588, 13.445], [-1.804, 6.756, 13.452], [1.032, 5.559, 13.476], [-2.688, 3.643, 13.459], [3.308, 6.61, 14.828], [0.246, 7.709, 14.909], [-3.788, 5.591, 14.949], [2.311, 3.727, 14.959], [-0.78, 4.59, 15.048], [0.254, 2.576, 16.517], [4.302, 4.673, 16.512], [-1.79, 6.686, 16.459], [-2.773, 3.554, 16.474], [1.278, 5.695, 16.46], [2.261, 3.658, 17.984], [-3.74, 5.616, 18.049], [0.254, 7.658, 18.016], [-0.788, 4.676, 17.985], [3.282, 6.629, 18.056], [0.249, 2.679, 19.528], [4.265, 4.584, 19.584], [-1.752, 6.726, 19.561], [-2.75, 3.599, 19.573], [1.244, 5.607, 19.537]]}, "structure_relaxed_in_r2scan": {"lattice_angstrom": [[5.035, 5.035, 0.0], [-5.035, 5.035, 0.0], [0.627, -3.524, 34.968]], "species": ["Zn", "Zn", "Zn", "Zn", "Zn", "Au", "Au", "Au", "Au", "Au", "Zn", "Zn", "Zn", "Zn", "Au", "Zn", "C", "C", "C", "C", "C", "C", "C", "C", "C", "C", "C", "C", "C", "C", "C", "C", "C", "C", "C", "C", "C", "C", "C", "C", "C", "C", "C", "C", "C", "C", "C", "C", "C", "C", "C", "C", "C", "C", "C", "C", "C", "C", "C", "C", "C", "C", "C", "C", "C", "C", "C", "C", "C", "C", "C", "C", "C", "C", "C", "C", "C", "C", "C", "C", "C", "C", "C", "C", "C", "C", "C", "C", "C", "C", "C", "C", "C", "C", "C", "C", "C", "C", "C", "C", "C", "C", "C", "C", "C", "C", "C", "C", "C", "C", "C", "C", "C", "C", "C", "C", "C", "C", "C", "C", "C", "C", "C", "C", "C", "C", "C", "C", "C", "C", "C", "C", "C", "C", "C", "C", "C", "C", "C", "C", "C", "C", "C", "C", "C", "C", "C", "C", "C", "C", "C", "C", "C", "C", "C", "C", "C", "C", "C", "C", "C", "C", "C", "C", "C", "C", "C", "C", "C", "C", "C", "C", "C", "C", "C", "C", "C", "C", "C", "C", "C", "C", "C", "C", "C", "C", "C", "C", "C", "C", "C", "C", "Zn", "Au", "Zn", "Zn", "Zn", "Zn", "Au", "Au", "Au", "Au", "Au", "Zn", "Zn", "Zn", "Zn", "Zn", "Au", "Au", "Au", "Au", "Au", "Zn", "Zn", "Zn", "Zn", "Zn", "Au", "Au", "Au", "Au", "Au"], "cartesian_positions_angstrom": [[0.744, 4.218, -14.116], [-1.374, 8.217, -13.992], [-2.399, 5.035, -14.026], [-0.329, 1.065, -13.945], [1.669, 7.238, -13.882], [2.61, 5.155, -12.547], [-1.067, 3.263, -12.581], [0.657, 9.172, -12.394], [1.716, 1.972, -12.517], [-0.511, 6.224, -12.544], [-0.7, 1.303, -10.884], [0.901, 3.816, -10.868], [-1.321, 8.617, -10.793], [1.358, 6.444, -10.733], [-2.54, 3.72, -10.369], [-2.428, 6.314, -10.194], [-0.782, 8.793, -8.866], [0.773, 6.305, -8.849], [0.754, 3.786, -8.859], [-0.746, 1.256, -8.855], [-0.875, 6.295, -8.812], [0.851, 1.257, -8.791], [-0.868, 3.78, -8.767], [0.879, 8.808, -8.791], [3.884, 5.027, -8.075], [1.146, 5.043, -8.06], [1.174, 2.537, -8.044], [-1.174, 2.502, -8.033], [1.17, 7.545, -8.011], [-1.166, 7.559, -8.015], [-3.841, 5.031, -8.001], [-1.19, 5.038, -7.989], [2.517, 5.035, -7.252], [2.519, 2.537, -7.218], [2.518, 7.533, -7.213], [-2.516, 5.037, -7.187], [-0.004, -0.006, -7.03], [0.001, 5.036, -7.022], [0.001, 2.521, -7.028], [-0.003, 7.557, -7.02], [2.518, 3.785, -6.299], [2.517, 6.284, -6.297], [-2.519, 3.769, -6.28], [-2.517, 6.302, -6.281], [-0.001, 8.812, -6.175], [-0.001, 1.258, -6.185], [0.003, 3.778, -6.177], [0.0, 6.296, -6.176], [3.76, 3.783, -5.341], [-3.763, 6.298, -5.342], [3.762, 6.293, -5.346], [1.276, 3.779, -5.342], [-3.763, 3.775, -5.335], [-1.273, 3.774, -5.339], [-1.272, 6.297, -5.336], [1.273, 6.289, -5.34], [-1.273, 7.556, -4.451], [-3.762, 5.038, -4.45], [-1.273, 5.034, -4.45], [3.763, 5.038, -4.451], [1.272, 2.518, -4.452], [1.273, 7.552, -4.45], [1.273, 5.034, -4.45], [-1.272, 2.517, -4.451], [0.0, 0.0, -3.561], [0.0, 2.518, -3.561], [-2.518, 2.518, -3.561], [-2.518, 5.036, -3.561], [2.518, 2.518, -3.561], [2.518, 5.036, -3.561], [0.0, 5.036, -3.561], [0.0, 7.553, -3.561], [0.0, 1.259, -2.67], [0.0, 3.777, -2.67], [-2.518, 3.777, -2.67], [-2.518, 6.294, -2.67], [2.518, 3.777, -2.67], [2.518, 6.294, -2.67], [0.0, 6.294, -2.67], [0.0, 8.812, -2.67], [-3.777, 3.777, -1.78], [1.259, 1.259, -1.78], [-1.259, 1.259, -1.78], [-1.259, 3.777, -1.78], [-1.259, 6.294, -1.78], [3.777, 3.777, -1.78], [1.259, 3.777, -1.78], [1.259, 6.294, -1.78], [-3.777, 5.036, -0.89], [1.259, 2.518, -0.89], [-1.259, 2.518, -0.89], [-1.259, 5.036, -0.89], [-1.259, 7.553, -0.89], [3.777, 5.036, -0.89], [1.259, 5.036, -0.89], [1.259, 7.553, -0.89], [-2.518, 2.518, 0.0], [-2.518, 5.036, 0.0], [0.0, 0.0, 0.0], [0.0, 2.518, 0.0], [0.0, 5.036, 0.0], [0.0, 7.553, 0.0], [2.518, 2.518, 0.0], [2.518, 5.036, 0.0], [-2.518, 3.777, 0.89], [-2.518, 6.294, 0.89], [0.0, 1.259, 0.89], [0.0, 3.777, 0.89], [0.0, 6.294, 0.89], [0.0, 8.812, 0.89], [2.518, 3.777, 0.89], [2.518, 6.294, 0.89], [-1.259, 1.259, 1.78], [-1.259, 3.777, 1.78], [-3.777, 3.777, 1.78], [1.259, 1.259, 1.78], [1.259, 3.777, 1.78], [1.259, 6.294, 1.78], [-1.259, 6.294, 1.78], [3.777, 3.777, 1.78], [-1.259, 2.518, 2.67], [-1.259, 5.036, 2.67], [-3.777, 5.036, 2.67], [1.259, 2.518, 2.67], [1.259, 5.036, 2.67], [1.259, 7.553, 2.67], [-1.259, 7.553, 2.67], [3.777, 5.036, 2.67], [0.0, 0.0, 3.561], [0.0, 2.518, 3.561], [-2.518, 2.518, 3.561], [-2.518, 5.036, 3.561], [2.518, 2.518, 3.561], [2.518, 5.036, 3.561], [0.0, 5.036, 3.561], [0.0, 7.553, 3.561], [2.519, 3.776, 4.444], [2.518, 6.295, 4.445], [-2.519, 6.294, 4.445], [-2.517, 3.776, 4.445], [0.0, 1.259, 4.455], [0.001, 6.294, 4.456], [0.001, 3.777, 4.455], [-0.001, 8.812, 4.455], [3.762, 6.299, 5.34], [-3.762, 6.292, 5.341], [-1.273, 3.779, 5.34], [1.275, 3.777, 5.339], [3.761, 3.776, 5.341], [-1.274, 6.293, 5.34], [-3.762, 3.777, 5.34], [1.274, 6.296, 5.342], [3.763, 5.039, 6.225], [-1.274, 7.55, 6.23], [-3.759, 5.03, 6.231], [1.277, 2.515, 6.228], [-1.276, 5.034, 6.233], [1.274, 5.038, 6.228], [1.275, 7.558, 6.234], [-1.276, 2.524, 6.233], [0.0, 7.557, 7.073], [0.0, 2.52, 7.063], [-0.002, 5.037, 7.066], [0.001, 0.001, 7.064], [2.519, 5.043, 7.168], [-2.515, 7.547, 7.173], [-2.52, 2.526, 7.188], [-2.518, 5.028, 7.189], [-0.002, 3.778, 7.912], [0.002, 1.258, 7.907], [-0.002, 6.294, 7.915], [0.006, 8.82, 7.921], [2.517, 3.778, 8.078], [2.519, 6.313, 8.102], [-2.52, 6.276, 8.108], [-2.514, 3.778, 8.14], [1.19, 3.776, 8.879], [-1.193, 8.819, 8.893], [-1.17, 1.268, 8.898], [1.164, 1.255, 8.904], [1.175, 6.312, 8.92], [-1.174, 6.277, 8.934], [-1.146, 3.772, 8.948], [1.156, 8.825, 8.965], [0.867, 5.036, 9.656], [4.156, 5.044, 9.681], [0.874, 2.519, 9.702], [-0.844, 7.556, 9.68], [-0.775, 2.509, 9.737], [0.746, 7.559, 9.738], [-0.755, 5.027, 9.749], [-4.254, 5.056, 9.757], [2.418, 2.496, 11.081], [2.528, 5.09, 11.258], [-1.395, 2.38, 11.608], [-3.721, 5.232, 11.687], [-0.932, 4.994, 11.754], [0.623, 7.516, 11.775], [4.366, 4.636, 13.266], [0.428, 2.583, 13.477], [-1.79, 6.808, 13.408], [1.029, 5.54, 13.456], [-2.65, 3.627, 13.44], [3.314, 6.561, 14.767], [0.275, 7.718, 14.834], [-3.716, 5.607, 14.889], [2.36, 3.769, 14.898], [-0.794, 4.597, 15.004], [0.251, 2.584, 16.453], [4.392, 4.686, 16.453], [-1.749, 6.731, 16.391], [-2.758, 3.535, 16.424], [1.283, 5.701, 16.369], [2.3, 3.702, 17.874], [-3.676, 5.633, 17.963], [0.292, 7.665, 17.93], [-0.788, 4.68, 17.888], [3.303, 6.602, 17.99], [0.311, 2.692, 19.414], [4.334, 4.598, 19.488], [-1.701, 6.765, 19.426], [-2.715, 3.588, 19.465], [1.216, 5.609, 19.415]]}}], "notes_on_the_results": {"notes": ["at hole barriers under 0.59 eV the Fermi level is inside r²SCAN's own valence band, whose holes may hold the barrier up", "the search could add or remove atoms at the chemical potentials given, as if from a reservoir, and the interface energy includes what that gained; had the two crystals been their only source, with pure elements left over, the same cells would give 4.37 J/m², or less if those elements reacted in turn"]}, "run_times": ["structure search with the learned potential PET-MAD (223 atoms): 1,166 s on 16 vCPUs (AMD EPYC).", "r²SCAN relaxation in our DFT code (223 atoms): 562 s on 16 vCPUs (AMD EPYC).", "r²SCAN single point in our DFT code (223 atoms): 935 s on 16 vCPUs (Intel Xeon)."]}